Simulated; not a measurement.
{"film": "amorphous InGaZnO₄ of low density (5.24 g/cm³)", "defect": "one F in place of an O", "series": "F atoms in place of O in amorphous InGaZnO₄ of low density (5.24 g/cm³), from site to site", "method": "Plane-wave PAW DFT in our DFT code, at the one k-point (¼, ¼, ¼) and at the film's own fixed lattice. r²SCAN found the structures, with the middle of a smooth cutoff at 330 eV in the searches and then at 540 eV. HSE06, DD-PBE0 and HISS are single points at those structures, at 510 eV. DD-PBE0 has 1/ε∞ = 0.307 of exact exchange, by the film's calculated ε∞, and HISS is a double range-separated hybrid. An even number of electrons was relaxed without spin, and then tested for a lower magnetic state in r²SCAN, but not in the hybrids. \"HSE06, relaxed\" is no single point, but has each structure converged again in HSE06. At each charge DFT relaxed starting structures about the site. Where a first round of those gave a form of the wanted sort, with an even number of electrons, a learned potential proposed more. The lowest form of that sort was taken, which needn't be the lowest in the cell. Where hops were searched, it then settled, step by step, into any lower minimum that it reaches with its charge kept, either over less than 0.2 eV or, if that minimum is no hop away, by a way no higher than its lowest hop. The film wasn't annealed about it. At +1 it's the ion F⁻ at the chosen O's site, or within 2.5 Å of it. At −1, r²SCAN searched for a form that traps two further electrons on metals, of which one lies within 4.2 Å of that site or of the ion. Where there is none, or the level (+1/−1) lies over the conduction edge, it's a shallow donor as far as this search shows, and any such trap is at most metastable. Its starts had the ion at or beside its site, so that form and level are for an ion that has had no time to diffuse away. Parting into a neutral vacancy and a distant ion is often lower, and is estimated apart, where both were calculated. That adds the vacancy's formation energy to that of the added ion that is its cell's lowest in r²SCAN, with no interaction or barrier. Charge 0 wasn't searched, since all three traps of one electron that we tested gave it to the band in a larger cell. A formation energy has the Fermi level at the same method's conduction edge, counts F from ½F₂ and O from ½O₂ at rest, and has Kumagai and Oba's correction for a charge's images. A level (q/q′) is the Fermi level at which those charges' lowest forms tie. Unless they say otherwise, levels are counted from the same method's conduction edge in the perfect cell, with its atoms at rest, so a positive one is in the band. The valence edge is that cell's highest filled level, and a level under it means that the holes would rather be in the band. Two charges' forms may lie at different places, and what is calculated from both then includes the energy of that move. The edges are from a 2×2×2 mesh through Γ. Electrons that spread over more than a quarter of the atoms are the band's, and give no value. Atoms' charges and spins, lengths and harmonic wavenumbers are r²SCAN's, the last with all but the defect's own atoms held. A free energy adds the ideal gases, those atoms' modes and an O₂'s spin states, less the chosen O's three modes for each O of the film that those atoms include or replace, and no other change in the film's vibrations or edges. To see whether the glass itself had relaxed, each of r²SCAN's forms was undone and relaxed, which can miss a gain. A form one hop away wasn't, and may include one. It's the end of a hop that was recorded, and others may end lower. In, Ga and Zn count as bonded to O, F or N within 2.65, 2.35 and 2.5 Å, and to Cl within 0.35 more. Two anions are bonded within 2.1 Å, or 2.3 with Cl. A metal's count of O leaves out an added O₂. Its bond to O is broken or made if it passes that length by 0.15 Å on both sides. Coordinates are in Å from the middle of the defect's anions, or from the O that has most of a lone hole, as are a form's distances to the chosen site and to other forms. The film's change leaves out any atom that is added or taken out, with its bonds.", "film's_making": "The film is modelled by 8 cubic, periodic and stoichiometric cells of 168 atoms, with no surface and no hydrogen of their own. A learned potential cooled each from a melt, at 10 K/ps from 1,900 to 700 K, in a swollen box that it then released, which left it less dense, with wider voids. r²SCAN relaxed the cells to zero pressure, though a cube keeps a shear stress of about 1 GPa, and aged them: it put a vacancy (neutral, and +2) or a proton at each O, or a hydride beside each metal atom, relaxed, undid that and relaxed again, and kept any form that was over 0.04 eV lower with no O–O or metal–metal bond. A wider search can still find lower ones. A sputtered or ALD film isn't made so, and its structure may differ.", "known_errors": "At 30 sites of ten such defects in three compositions, r²SCAN's search was repeated with up to twice the starts and other random shakes. Of their 55 forms, 51 kept their energy within 0.05 eV. The other four differed by 0.3 to 0.5 eV (20 to 35% of r²SCAN's mean gap), two each way, so a search can miss a lower form. The two that fell were among the five traps beside F or Cl, so the level (+1/−1) may well be too high, there by 0.15 eV. In cells four times as large, relaxed again in r²SCAN at the lower cutoff and with no new search, 55 formation energies moved by 0.13 eV, and 39 levels by 0.12 (root mean squares; both about 9% of that gap). Those of charged added O, of two holes and of two trapped electrons moved by up to 0.5. At the same structures, 16 r²SCAN levels differed in VASP by 0.04 eV, and 47 formation energies by 0.08 (root mean squares; 3 and 6% of that gap). From each method's conduction edge, 27 two-electron levels of added O, and of N, F or Cl in an O's place, lay on average 0.60 eV higher in r²SCAN than in the RPA with G₀W₀'s edge, and 0.42 higher in HSE06 (20 and 14% of G₀W₀'s gap). DD-PBE0's and HISS's differed from the RPA's by 2 and 4% of it (root mean squares).", "lab_check": "No energy or level of this defect in an amorphous film was compared with a measurement, so those and their trends with composition are unchecked. In crystals, the enthalpies of making ZnF₂ and GaF₃ from their metals' oxides and F₂, with O₂ given off, were compared with measured ones, at 298 K and with r²SCAN's harmonic modes. HSE06's were 2.5% off (0.05 eV for each F; a root mean square), within our bar of 0.2 eV, r²SCAN's and DD-PBE0's 3%, and HISS's 6%. In crystalline In₂O₃ and ZnO, r²SCAN's search found no form that traps further electrons. That agrees with measured films of In₂O₃ and (Mg,Zn)O, in which F is a shallow donor, though most of their F gives no carrier. HSE06's gap of amorphous InGaZnO₄ is 21% under measured ones, and DD-PBE0's and HISS's are 8 to 9% over.", "cell": {"atoms": "In24 Ga24 Zn24 O96", "side_Å": 13.19, "film's_density_g/cm³": 5.24}, "site": "cell 5, site 109 (Ga2Zn), an O that was chosen at random, apart from its cell's others", "that_O_in_the_perfect_film": {"its_metals_(and_how_many_O_each_has)": "Ga at 1.81 Å (4 O), Ga at 1.85 Å (4 O), Zn at 2.01 Å (4 O)", "Bader_charge_e": -1.3, "electron's_potential_energy_over_the_mean_at_O_eV": -0.09, "atoms_within_3.5_Å_of_it_xyz": "O 0.00 0.00 0.00; Ga 0.50 1.65 -0.57; Ga 1.54 -1.02 0.17; Zn -1.25 -1.21 -1.01; O 1.94 -1.02 -1.66; O 0.98 -2.57 0.93; Zn 0.62 -0.09 -2.96; O 0.55 1.78 -2.39; O -0.37 3.05 0.25; O -2.99 -0.87 -0.20; O 2.76 -0.30 1.41; O 2.20 2.27 -0.13; Zn -0.70 2.33 2.03; O -2.36 1.40 1.67; O -1.25 -0.54 -3.03; O -0.59 -2.90 -1.55; Ga -3.23 0.95 0.15; O -2.57 1.89 -1.30"}, "cell's_gap_eV": {"r²SCAN": 1.35, "HSE06": 2.49, "DD-PBE0": 3.74, "HISS": 3.38, "HSE06, relaxed": 2.54}, "calculated_static_permittivity_in_the_correction": 10.0, "charges": [{"charge": "+1", "starting_structures": "26, of which 1 went to another place or bonding", "it_is": "a fluoride ion", "its_anions": [{"atom": "F", "its_metals_(and_how_many_O_each_has)": "Ga at 1.88 Å (3 O), Ga at 1.98 Å (3 O), Zn at 2.49 Å (3 O)", "Bader_charge_e": -0.78}], "from_the_chosen_site_Å": 0.14, "film's_change": {"furthest_move": "Zn by 0.35 Å"}, "atoms_within_3.5_Å_xyz": "F 0.00 0.00 0.00; Ga 0.42 1.70 -0.69; Ga 1.61 -1.16 0.09; Zn -1.53 -1.52 -1.24; O 1.81 -1.04 -1.73; O 0.86 -2.58 0.87; O 2.71 -0.33 1.32; O 0.42 1.70 -2.48; O -0.48 3.00 0.20; O 2.10 2.23 -0.21; Zn 0.47 -0.16 -3.07; Zn -0.80 2.30 1.99; O -2.39 1.26 1.62; O -3.05 -0.97 -0.28; O -2.54 1.76 -1.34; Ga -3.27 0.86 0.10; O -1.39 -0.63 -3.08; O -0.50 -2.99 -1.70", "its_own_atoms'_wavenumbers_cm⁻¹": [440, 332, 176], "formation_energy_eV": {"r²SCAN": -0.47, "HSE06": -0.24, "DD-PBE0": 0.25, "HISS": 0.1, "HSE06, relaxed": -0.21}, "of_which_the_images'_correction_in_r²SCAN_eV": 0.14, "to_add_for_a_free_energy_eV": {"against": "1 bar of F₂ and 0.2 bar of O₂", "100 °C": -0.07, "250 °C": -0.1, "400 °C": -0.13}}, {"charge": "−1", "starting_structures": "43, of which 28 shared their charge with a band, or had no bond to hold it", "it_is": "a fluoride ion, with two electrons trapped near it", "its_anions": [{"atom": "F", "its_metals_(and_how_many_O_each_has)": "Ga at 1.86 Å (3 O), Zn at 2.37 Å (3 O)", "Bader_charge_e": -0.8}], "trapped_electrons": {"of_the_highest_filled_level": "Ga with 3 O has 17% (and gains 0.64 e), Ga with 3 O has 15% (and gains 0.56 e)", "closest_of_those_metals": "Ga–Ga at 2.43 Å, against 2.95 in the perfect film"}, "from_the_chosen_site_Å": 3.35, "film's_change": {"furthest_move": "Ga by 0.79 Å", "move_over_0.5_Å": "1 Ga and 1 Zn", "bonds_broken": "1 Ga–O and 1 Zn–O"}, "atoms_within_3.5_Å_xyz": "F 0.00 0.00 0.00; Ga 1.36 1.24 -0.24; Zn 1.11 -1.95 -0.74; O 2.40 0.56 1.14; O 2.10 0.41 -1.75; O 0.27 -1.62 -2.37; O 0.46 2.84 -0.20; O 1.37 -2.39 1.07; O -2.92 0.23 0.82; Ga 0.80 -0.01 -3.10; In -1.97 -0.06 2.56; Ga 2.51 -1.16 1.79; Zn -0.36 -2.73 1.98; O -0.32 -1.05 3.23", "its_own_atoms'_wavenumbers_cm⁻¹": [459, 187, 176], "trapped_electrons'_Kohn–Sham_level_from_the_conduction_edge_eV": {"r²SCAN": -0.87, "HSE06": -1.59, "DD-PBE0": -2.71, "HISS": -2.22, "HSE06, relaxed": -1.6}, "formation_energy_eV": {"r²SCAN": 1.14, "HSE06": 0.89, "DD-PBE0": 0.41, "HISS": 0.61, "HSE06, relaxed": 0.86}, "of_which_the_images'_correction_in_r²SCAN_eV": 0.12, "to_add_for_a_free_energy_eV": {"against": "1 bar of F₂ and 0.2 bar of O₂", "100 °C": -0.09}}], "between_the_charges'_forms_in_r²SCAN_Å": {"+1 and −1": 3.3}, "levels_from_the_conduction_edge_eV": {"(+1/−1)": {"r²SCAN": 0.8, "HSE06": 0.56, "DD-PBE0": 0.08, "HISS": 0.26, "HSE06, relaxed": 0.53}}, "stablest_of_these_charges_at_the_conduction_edge,_before_any_hop": {"r²SCAN": "+1", "HSE06": "+1", "DD-PBE0": "+1", "HISS": "+1", "HSE06, relaxed": "+1"}, "those_methods_agree_on_it": true, "notes": ["At charge −1 the ion lies 3.4 Å from its site, so that form may be better seen as an added ion near a neutral vacancy.", "In r²SCAN, HSE06, DD-PBE0, HISS and relaxed HSE06 it's a shallow donor here, unless the ion can leave its site behind, and this form at −1 is at most metastable."], "note_on_the_runs": "A run of rough relaxations has up to four, with the time of all and the steps of the longest.", "run_times": ["rough r²SCAN relaxations of a search, in our DFT code, 29 runs (168 atoms): 75 to 1,815 s each on 4 vCPUs (AMD EPYC, Intel Xeon).", "relaxations with a learned potential, and not DFT (168 atoms): 6 s on one shared H100.", "r²SCAN relaxation and single point, in our DFT code, 3 runs (168 atoms): 175 to 313 s each on 8 vCPUs (AMD EPYC, Intel Xeon).", "single points in HSE06, DD-PBE0, HISS, with the search for lower states, in our DFT code, 2 runs (168 atoms): 42 to 54 s each on one H100.", "HSE06 relaxation and single point, in our DFT code, 2 runs (168 atoms): 25 to 39 s each on one H100.", "r²SCAN force constants by finite differences, in our DFT code, 3 runs (168 atoms): 212 to 433 s each on 8 vCPUs (AMD EPYC, Intel Xeon).", "the molecule F₂ in each method, with its modes, in our DFT code (2 atoms): 117 s on 8 vCPUs (AMD EPYC).", "the molecule O₂ in each method, in our DFT code (2 atoms): 46 s on one H200.", "rough r²SCAN relaxations of a search, in our DFT code (168 atoms): 62 s on 8 vCPUs (AMD EPYC).", "single points in HSE06, DD-PBE0, HISS, with the search for lower states, in our DFT code (168 atoms): 46 s on one H200.", "HSE06 relaxation and single point, in our DFT code (168 atoms): 27 s on one H200.", "single points in r²SCAN, HSE06, DD-PBE0, HISS, with the search for lower states, in our DFT code (168 atoms): 127 s on one H200.", "single points in HSE06, with the search for lower states, in our DFT code (168 atoms): 38 s on one H200."]}